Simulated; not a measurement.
{"what": "Modifying a surface, as before an etch: added I, on bare Al(111)", "coverage": "1 I atom in the cell, which is 1.2 per nm², or 1/12 for each (1×1) cell of the unreconstructed face", "series": "The coverage changes, through 1, 3, 4, 6 and 9 in the cell.", "method": "Plane-wave PAW DFT in our DFT code, with a smooth cutoff centred on 570 eV, a shifted 4×4 mesh, a dipole correction, and Gaussian smearing of 0.2 eV, extrapolated to zero. Slabs and gases were relaxed in r²SCAN+rVV10. RPBE and rev-vdW-DF2 are single points on the r²SCAN+rVV10 structures and lattice, and of those only rev-vdW-DF2 has dispersion. The cell keeps the untreated lattice, so a modified layer can be strained. Energies have no zero-point, thermal or spin–orbit terms, and none is a barrier. Each slab's energy had a search for lower electronic states, spin-polarised ones included. Each gas is the lowest of a few shapes, in each functional's own lowest spin, which needn't be the measured ground state.", "starting_surface": "Al₆₀, over 82.7 Å². The slab was cut from the bulk crystal, with 5 atomic layers. The lowest 2 are held at the bulk's places.", "search": "Basin hopping with short anneals, on the learned potentials PET-MAD-XS and PET-MAD-S (1.6), which have no spin, tried 7,004 structures, with the added atoms on the surface, in its bonds and beneath it. The lowest structures with other added elements were also tried here, first on a learned potential. The surface's own atoms could move, but none was added or lost. A structure didn't count if a molecule had come off, if two like added atoms had bonded, if one lay among the held atoms, or if it stood over 6 Å above the starting top. DFT calculated 3 of them and relaxed 2, with PET-MAD-S choosing the optimiser's steps. DFT ranked them without spin, apart from the few that had a search for lower states. The lowest in this cell needn't be the real surface's form, nor one that it can reach.", "known_errors": "This kind's check against measurements passed for structures, and missed for energies and levels. In r²SCAN+rVV10, 25 bond lengths of adatoms on metals, Si and Ge were off by a mean 1.3% (0.03 Å), and the commonest site was right in all 30 layers, though for I on Ni(100) the lowest structure was a rebuilt one, and not the measured overlayer. It overbound H, O, Cl and I on metals by a mean 12% of the bond to the free atom (0.41 eV in 14 cases, against a mark of 8%), and by 28% in the four with a halogen. On those 14, rev-vdW-DF2 erred by 12% and RPBE by 5%. They take the lowest calculated coverage, which can be below the measured one. In r²SCAN+rVV10, eight changes of a work function, ionisation energy or electron affinity were off by a mean 38% (0.51 eV, against a mark of 25%), and 11 of 12 measured signs were right. The largest error was 87% (2.6 eV), for O on diamond, where the search found a rebuilt layer that the real surface needn't have. Against nine measured enthalpies of reactions among main-group gases, the bare electronic energies were off by a mean 2% (0.16 eV) in r²SCAN+rVV10, 8% in RPBE, 5% in rev-vdW-DF2 and 2% in HSE06. Against four of tungsten's fluorides, which also lack spin–orbit coupling, r²SCAN+rVV10 overbound by a mean 7% (0.9 eV). Removal energies haven't been checked against measurements, and aren't etch rates. They can jump by several eV between coverages, with how well the hole heals. Of about 1,600 whose remaining atoms another calculation also reached, a fifth were over 10% lower with the rest in its lowest known form. RPBE's removal energies can be far below the others'. In one test each on Si, TiN and HfO₂, relaxing the slabs in RPBE at its own volume raised them by 1, 5 and 19% (up to 0.65 eV), which closed under a fifth of that difference. A second search, twice as hard and from another seed, ended over 0.05 eV a cell above or below the first in 3 of 78 plain overlayers, and in 33 of 76 rebuilt layers. Those 33 differed by a median 3% of the mean reaction energy (0.04 eV), and four by over 10%. On the same structures and one k-point, VASP differed from our DFT code by a mean 0.7% in both 173 reaction energies (0.01 eV) and 100 removal energies (0.03 eV).", "lowest_structure_in_r²SCAN+rVV10": "The added atoms lie on the surface, and break none of its back bonds.", "reaction_energies_eV (negative is downhill)": [{"reaction": "1/2 I₂(g) → I(surface)", "mean_from_the_starting_surface": {"r²SCAN+rVV10": -1.46, "RPBE": -1.03, "rev-vdW-DF2": -1.39}, "methods_on_its_sign": "they agree"}, {"reaction": "I(g) → I(surface)", "mean_from_the_starting_surface": {"r²SCAN+rVV10": -2.5, "RPBE": -2.03, "rev-vdW-DF2": -2.51}, "methods_on_its_sign": "they agree"}, {"reaction": "HI(g) → I(surface) + 1/2 H₂(g)", "mean_from_the_starting_surface": {"r²SCAN+rVV10": -1.41, "RPBE": -1.0, "rev-vdW-DF2": -1.38}, "methods_on_its_sign": "they agree"}], "taking_off_an_atom": {"about": "The energy to take one atom of the surface into the gas, alone or with ligands from within 5 Å. PET-MAD-S ranked up to 12 unlike atoms that have enough within that reach, mostly with only their own and the nearest others, and DFT relaxed what the easiest of those left behind. That had no further search, so each value is an upper bound on its reaction's energy in this cell. A lone atom was taken from a modified site. Bonds and moves are net changes, since a like atom can drop into the hole. Only these products were tried.", "from_this_surface": [{"leaves_as": "Al(g)", "its_unpaired_electrons_in_r²SCAN+rVV10": 1, "energy_eV": {"r²SCAN+rVV10": 4.11, "RPBE": 3.52, "rev-vdW-DF2": 3.63}, "methods_on_the_sign": "they agree", "bonds_cut": {"Al–Al": 9, "Al–I": 1}, "net_bonds_gained_by_the_rest": {"Al–I": 1}, "atoms_tried": 1, "largest_move_of_the_rest_Å": 0.56}, {"leaves_as": "AlI(g)", "its_unpaired_electrons_in_r²SCAN+rVV10": 0, "energy_eV": {"r²SCAN+rVV10": 2.93, "RPBE": 1.98, "rev-vdW-DF2": 2.37}, "methods_on_the_sign": "they agree", "bonds_cut": {"Al–Al": 9, "Al–I": 1}, "its_ligands": "It had 1 of its 1 ligand already.", "atoms_tried": 6, "largest_move_of_the_rest_Å": 0.09}], "from_the_starting_surface": [{"leaves_as": "Al(g)", "its_unpaired_electrons_in_r²SCAN+rVV10": 1, "energy_eV": {"r²SCAN+rVV10": 4.39, "RPBE": 3.73, "rev-vdW-DF2": 3.83}, "methods_on_the_sign": "they agree", "bonds_cut": {"Al–Al": 9}, "atoms_tried": 1, "largest_move_of_the_rest_Å": 0.04}]}, "the_modified_layer": {"about": "All in r²SCAN+rVV10, as means over each group. For the surface's own atoms, two numbers are the values before and after the modification. Bonds are judged by distance. A back bond joins two of the starting surface's atoms, other than H and terminal groups, and counts as broken once it's 25% longer or another atom has gone into it. ICOHP (more negative for a stronger covalent bond, and not a bond energy) and the bond order ICOBI come from our DFT code's own, still provisional projection, and compare only between bonds of the same elements. Bader's charges are left out where their basins are in doubt. Löwdin's depend on the projection, and show only trends.", "added_atoms": [{"atoms": "1 I, bonded to 2 Al", "height_over_those_Å": 2.48, "Bader_charge_e": -0.69, "Löwdin_charge_e": -0.06, "I–Al": {"length_Å": 2.901, "ICOHP_eV": -2.28, "ICOBI": 0.4}}], "lowest_and_highest_added_atom_over_the_starting_top_Å": [2.52, 2.52], "mean_distance_to_the_nearest_like_added_atom_Å": {"I": 9.77}, "the_surface's_atoms": [{"atoms": "2 Al, bonded to 1 I of the added atoms", "rise_Å": 0.04, "Bader_charge_e": [0.01, 0.26], "change_of_Löwdin_charge_e": 0.02, "back_bonds_an_atom": {"before": 9.0, "kept": 9.0}, "kept_back_bonds": {"to": "Al", "length_Å": [2.833, 2.861], "ICOHP_eV": [-1.97, -1.82], "ICOBI": [0.305, 0.27]}}], "broken_back_bonds_in_the_cell": 0}, "levels_eV": {"work_function_before_and_after": {"r²SCAN+rVV10": [4.19, 4.42], "RPBE": [4.02, 4.26], "rev-vdW-DF2": [4.24, 4.5]}, "its_change": {"r²SCAN+rVV10": 0.23, "RPBE": 0.24, "rev-vdW-DF2": 0.26}}, "other_structures": {"others_that_r²SCAN+rVV10_relaxed_to_within_0.01_to_0.2_eV_a_cell": 0, "some_with_other_sites_or_bonds (which needn't be the next lowest)": [{"r²SCAN+rVV10_energy_above_this_one_eV_a_cell": -0.01, "added_atoms": "1 I bonded to 1 Al. Broken bonds of the surface's own: 0."}]}, "structure": {"about": "Relaxed in r²SCAN+rVV10, in Cartesian Å, and without its 36 deepest atoms.", "cell": [[9.77, 0.0, 0.0], [-4.885, 8.461, 0.0], [0.0, 0.0, 29.0]], "added": ["I 2.64 3.83 13.82"], "others": ["Al 1.60 2.78 11.34", "Al 4.11 4.23 11.34", "Al -3.25 5.64 11.30", "Al 8.95 1.40 11.30", "Al 6.51 0.00 11.29", "Al -0.82 7.04 11.29", "Al 6.51 2.81 11.29", "Al -3.25 8.45 11.28", "Al -0.82 4.23 11.28", "Al 4.07 7.05 11.27", "Al 4.09 1.37 11.23", "Al 1.60 5.69 11.22", "Al 3.25 2.83 8.97", "Al -1.63 5.63 8.94", "Al 8.14 2.81 8.94", "Al 5.70 7.04 8.94", "Al 3.25 8.45 8.94", "Al 0.82 4.21 8.93", "Al 5.70 4.22 8.93", "Al 5.70 1.40 8.93", "Al 3.26 5.62 8.93", "Al 0.81 1.40 8.93", "Al -1.63 8.45 8.93", "Al 0.81 7.05 8.92"]}, "run_times": ["r²SCAN+rVV10 relaxation of the starting surface in our DFT code, with other functionals' single points (60 atoms): 284 s on 16 vCPUs (AMD EPYC).", "r²SCAN+rVV10 relaxations of a gas in our DFT code, with other functionals' single points, 6 runs (1 to 2 atoms): 29 to 1,029 s each on 8 vCPUs (AMD EPYC, Intel Xeon).", "relaxations with the treatment undone, on the learned potential PET-MAD-S (1.6): 22 s on 32 vCPUs (AMD EPYC 9755).", "r²SCAN+rVV10 relaxations of the surfaces that products leave behind, in our DFT code, with other functionals' single points, 2 runs (59 to 60 atoms): 225 to 521 s each on 32 vCPUs (Intel Xeon).", "basin hopping on the learned potentials PET-MAD-XS and PET-MAD-S (1.6), 2 runs (61 atoms): 511 to 630 s each on 16 vCPUs (AMD EPYC, Intel Xeon).", "r²SCAN+rVV10 relaxations of a coverage's candidates in our DFT code, with other functionals' single points, 2 runs (61 atoms): 228 to 356 s each on 32 vCPUs (AMD EPYC, Intel Xeon).", "relaxations with a learned potential, and not DFT (61 atoms): 1 s on one shared H100."]}